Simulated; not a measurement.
{"formula": "TiBr2", "space_group": "P-3m1", "property": "a calculation that gave no result", "of": "relaxed structure and ground state", "method": {"name": "r²SCAN-L", "program": "VASP 6.6.1", "in_general": "The crystal is relaxed with density functional theory in VASP, a plane-wave PAW code, using r²SCAN-L, a meta-GGA functional that takes the density's Laplacian in place of the orbitals' kinetic energy, with spin. DFT starts from a learned potential's guess (PET-MAD or PET-OMat) where that lies near the starting structure, and from the starting structure too where the guess goes far. A few collinear magnetic orders are tried wherever a moment survives, and the relaxation keeps the starting symmetry unless such an order lowers it. All this is at 0 K, for perfectly ordered crystals, without zero-point energy, spin–orbit coupling, a Hubbard U or long-range dispersion forces. VASP gives the energies, forces and stresses, and our own optimiser moves the atoms and the cell, with the stress corrected for the finite cutoff. With moments it converges badly in VASP at these settings. In our tests on 16 small magnets a tenth of its runs failed, and only four crystals had a result after four or more hours on 16 CPUs. Four elements that it doesn't take here converged in it to energies that seem too low by over 0.1 eV per atom, and a compound could do the same."}, "notes": ["Its times may leave out other runs that it had begun."], "structure": {"relaxed_in": null, "starting_structure": "a calculated one from the Materials Project", "before_relaxation": {"space_group": "P-3m1", "cell": {"a": 3.881, "c": 6.424}, "sites": [["Ti", "1a", 0, 0, 0], ["Br", "2d", "1/3", "2/3", 0.2349]]}}, "notes_on_the_results": {"notes": ["The electrons settled in another state when the bands were calculated."]}, "run_times": {"this_calculation": ["VASP, r²SCAN-L single point, 11 runs: from 45 s (3 atoms, 144 k-points, light settings) to 10 min (3 atoms, 288 k-points, spin-polarised) on 4 vCPUs (AMD EPYC), summing to 49 min.", "VASP, r²SCAN-L single point, 3 runs (spin-polarised): from 4.0 min (12 atoms, 48 k-points, light settings) to 9.9 min (6 atoms, 135 k-points) on 16 vCPUs (AMD EPYC), summing to 24 min.", "The learned potential PET-OMat, finite-difference Hessian to precondition DFT's relaxation, 6 runs: from 10 s to 15 s (both of those: 3 atoms) on 4 vCPUs (AMD EPYC), summing to 77 s.", "VASP, r²SCAN-L relaxation (3 atoms, 375 k-points, spin-polarised, 8 steps): 42 min on 16 vCPUs (AMD EPYC).", "VASP, r²SCAN-L relaxation, 3 runs (3 atoms, spin-polarised): from 25 min (75 k-points, 3 steps) to 67 min (144 k-points, 6 steps) on 4 vCPUs (AMD EPYC), summing to 2.4 h.", "VASP, r²SCAN-L relaxation, with its SCF unconverged (3 atoms, 144 k-points, spin-polarised): 36 min on 4 vCPUs (AMD EPYC).", "VASP, r²SCAN-L relaxation, with its SCF unconverged, 4 runs (spin-polarised): from 29 min (3 atoms, 288 k-points) to 2.8 h (6 atoms, 60 k-points) on 16 vCPUs (AMD EPYC), summing to 6.5 h.", "VASP, check of an input that wasn't run, unfinished: 3 s on 4 vCPUs (AMD EPYC).", "VASP, check of an input that wasn't run, unfinished, 2 runs: 1 to 2 s each on 16 vCPUs (AMD EPYC).", "VASP, r²SCAN-L single point with band energies, 3 runs (6 atoms, 135 k-points, spin-polarised): from 7.4 min (bands at 268 k-points) to 8.3 min (bands at 285 k-points) on 16 vCPUs (AMD EPYC), summing to 23 min.", "Together these used 142 vCPU-hours."]}}